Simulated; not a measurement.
{"film": "amorphous Ga–Zn oxide (Ga:Zn = 5:1)", "defect": "one H in an oxygen vacancy", "method": "Plane-wave PAW DFT in VASP 6.6.1, with the potentials In_d, Ga_d_GW, Zn, O and H, at 450 eV, in a periodic amorphous cell of about 72 metal atoms, made self-consistent at the one k-point (¼, ¼, ¼). Each run begins with a rough one in PBEsol, which in a charged cell gives a BRMIX warning, as it starts from neutral atoms. Every run is a single point at a structure that r²SCAN relaxed in our DFT code, in a cell that a learned potential had quenched. A defect's structure is a minimum from a search about one site. It needn't be the lowest there, nor its charge the stable one. The cell has one defect for about 100 O, and a uniform background cancels any charge. Its O are matched to the perfect film's by the least movement, which also names any vacant site, and a distance from the defect is from the nearest of that site and its H. r²SCAN and LAK are meta-GGAs, and HSE06 is a screened hybrid. A quadrupole coupling, as NMR sees it, is C_Q = eQV_zz/h, where V_zz is the largest principal value in size of the electric field gradient at the nucleus, with the atoms at rest and no spin. η is that tensor's asymmetry, from 0 to 1, and near 1 the sign of C_Q means little. Q is 2.85783 for ²H, −25.58 for ¹⁷O, 772 for ¹¹⁵In, 107 for ⁷¹Ga and 122 for ⁶⁷Zn, in mb (Pyykkö, Mol. Phys. 116, 1328, 2018), the last good to 8%. The cores are frozen, so their polarisation is left out. The atoms described are any H, any hydroxyl's O, the nearest metal to any H on metal and, where electrons are trapped, the nearby metal or pair of metals whose spheres gain most s electrons in r²SCAN. Beside an H, those must also match the metals that hold the electrons in our DFT code. If that leaves no O or no metal, the most changed one is added, which is that within 4 Å whose 1s level the defect moves most, up or down. In, Ga and Zn count as bonded to O within 2.65, 2.35 and 2.5 Å, and to H within 2.45, 2.2 and 2.25, and H to O within 1.3.", "film's_making": "The film is modelled by 8 cubic, periodic and stoichiometric cells of 174 atoms, with no surface and no hydrogen of their own. A learned potential cooled each from a melt, at 10 K/ps from 1,900 to 700 K, at no pressure. r²SCAN relaxed the cells to zero pressure, though a cube keeps a shear stress of about 1 GPa, and aged them: it put a vacancy (neutral, and +2) or a proton at each O, or a hydride beside each metal atom, relaxed, undid that and relaxed again, and kept any form that was over 0.04 eV lower with no O–O or metal–metal bond. A wider search can still find lower ones. A sputtered or ALD film isn't made so, and its structure may differ.", "known_errors": "Against PySCF's r²SCAN with all electrons in 11 small molecules, the gradients at In, Ga and Zn were on average 10 to 12% too small with the usual potentials, and 2 to 4% with semicore ones, which free the next s and p shells. With either they were about 4% too small at O, and 3% too large at H. In four cells of amorphous InGaZnO₄, semicore potentials raised In's by 10%, Ga's by 9% and Zn's by 4%. No value here is corrected for that. In five defects' cells with the usual potentials, a cutoff of 600 eV or four k-points moved an element's in r²SCAN by under 1% on average. No larger cell was tried, and no second code has repeated a film.", "lab_check": "Against seven measured couplings of Zn, Ga and O in crystalline oxides and hydroxides, r²SCAN's median miss was 20%, which misses our bar of 15%, LAK's 20% and HSE06's 18%. r²SCAN's were 20 to 26% too small at three Ga, 43% at the one Zn, and up to 17% too large at three O. With semicore potentials, which we tried afterwards, its median miss was 18%. We found none at In or H, or in a film.", "series": "Quadrupole couplings: single H atoms in oxygen vacancies in amorphous Ga–Zn oxide (Ga:Zn = 5:1)", "cell": {"name": "cell 7, site 72", "atoms_with_no_defect": "Ga60 Zn12 O102", "side_Å": 12.86, "film's_density_g/cm³": 5.2}, "charge": "+1", "hydrogen_is": "H on metal", "metals_about_the_vacant_site_in_the_perfect_film": "Ga3", "atoms_within_4_Å_of_the_defect_or_described_below,_by_their_numbers_in_this_cell,_xyz_in_Å": "the vacant site: -0.11 -0.07 0.10; H 173: 0.00 0.00 0.00; Ga 14: 1.56 0.01 -0.03; Ga 39: -0.96 -1.97 1.04; O 167: -1.71 1.65 0.50; O 149: -0.02 -2.44 -0.43; Ga 28: -1.62 1.34 -1.30; O 127: -0.54 -1.09 2.65; O 161: -2.59 -1.12 0.82; O 74: 2.19 -0.57 1.64; O 163: 2.16 1.73 -0.40; Ga 0: -0.69 2.07 2.00; O 171: 2.44 -1.11 -1.17; O 99: -0.22 2.00 -2.24; O 138: 0.95 1.53 2.51; O 140: 0.30 -0.87 -3.02; O 84: -2.47 -0.11 -2.03; Ga 37: 1.05 -0.24 3.19; Ga 23: -3.05 0.56 1.49; Ga 17: 1.14 2.88 -1.38; Ga 41: 1.42 -2.25 -2.28; O 153: -2.08 1.18 3.00; Zn 62: -1.55 -1.38 -3.18", "nuclei": [{"nucleus": "²H of atom 173", "is": "an H on metal", "neighbours_(and_how_many_O_each_metal_has)": "Ga at 1.56 Å (3 O); nearest O at 2.43 and 2.48 Å", "C_Q_MHz": {"r²SCAN": 0.076, "LAK": 0.079, "HSE06": 0.076}, "η": {"r²SCAN": 0.17, "LAK": 0.18, "HSE06": 0.18}}, {"nucleus": "¹⁷O of atom 167", "is": "the most changed O within 4 Å", "neighbours_(and_how_many_O_each_metal_has)": "Ga at 1.83 Å (4 O), Ga at 1.86 Å (4 O), Ga at 1.99 Å (5 O)", "from_the_defect_Å": 2.38, "in_the_perfect_film": "Ga at 1.87 Å (4 O), Ga at 1.89 Å (4 O), Ga at 1.98 Å (5 O)", "moved_from_there_Å": 0.23, "in_the_perfect_film_in_r²SCAN": {"C_Q_MHz": 4.42, "η": 0.44}, "C_Q_MHz": {"r²SCAN": 5.62, "LAK": 5.32, "HSE06": 5.78}, "η": {"r²SCAN": 0.6, "LAK": 0.59, "HSE06": 0.62}}, {"nucleus": "⁷¹Ga of atom 14", "is": "the nearest metal to an H on metal", "neighbours": "O at 1.83, 1.86 and 1.88 Å; H at 1.56 Å; nearest metal Ga at 3.19 Å", "from_the_defect_Å": 1.56, "in_the_perfect_film": "O at 1.81, 1.83, 1.84 and 1.86 Å; nearest metal Ga at 3.14 Å", "moved_from_there_Å": 0.14, "in_the_perfect_film_in_r²SCAN": {"C_Q_MHz": 8.9, "η": 0.88}, "C_Q_MHz": {"r²SCAN": -17.8, "LAK": -17.7, "HSE06": -18.1}, "η": {"r²SCAN": 0.34, "LAK": 0.35, "HSE06": 0.36}}], "other_atoms_within_4_Å": {"columns": "the atom (and its neighbours), its distance from the defect in Å, C_Q in MHz in the perfect film in r²SCAN, the same here in r²SCAN, LAK and HSE06, and η here in r²SCAN", "rows": ["Ga 39 (4 O, was 5 O) 2.28 -17.9 25.4 25.6 26.1 0.80", "O 149 (Ga3) 2.43 4.75 4.90 -4.53 5.16 0.97", "Ga 28 (4 O) 2.47 15.1 20.7 20.9 21.5 0.21", "O 127 (Ga4) 2.78 -1.82 -2.41 -2.27 -2.52 0.61", "O 161 (Ga3) 2.79 6.17 6.13 5.80 6.28 0.43", "O 74 (Ga3) 2.79 5.24 5.31 4.98 5.49 0.19", "O 163 (Ga2Zn) 2.80 5.01 5.00 4.71 5.17 0.70", "Ga 0 (4 O) 2.92 24.7 25.6 25.6 26.5 0.47", "O 171 (Ga3) 2.93 4.81 4.98 4.60 5.19 0.39", "O 99 (Ga2Zn) 3.01 5.74 5.46 5.11 5.61 0.33", "O 138 (Ga2Zn) 3.08 6.32 6.10 5.82 6.20 0.83", "O 140 (Ga2Zn) 3.15 4.74 5.20 4.91 5.31 0.68", "O 84 (Ga2Zn) 3.18 6.51 6.38 6.02 6.54 0.27", "Ga 37 (5 O) 3.30 18.8 20.3 20.3 20.9 0.63", "Ga 23 (5 O) 3.31 13.9 14.5 14.6 15.1 0.30", "Ga 17 (4 O) 3.39 -10.8 -11.3 -11.4 -11.9 0.95", "Ga 41 (6 O) 3.50 -15.2 19.3 19.6 19.8 0.89", "O 153 (Ga3Zn) 3.73 2.83 3.21 3.02 3.33 0.32", "Zn 62 (4 O) 3.80 15.6 15.3 15.6 15.5 0.91"]}, "run_times": ["r²SCAN ground state, with core levels and field gradients, in VASP, 2 runs (174 atoms): 403 to 826 s each on 16 vCPUs (AMD EPYC).", "LAK ground state, with core levels and field gradients, in VASP (174 atoms): 917 s on 16 vCPUs (AMD EPYC).", "HSE06 ground state, with core levels and field gradients, in VASP (174 atoms): 4,421 s on 16 vCPUs (AMD EPYC)."]}